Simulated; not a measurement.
{"formula": "Ti3Sn", "space_group": "Pm-3m", "property": "electric field gradients and quadrupole couplings", "method": {"name": "r²SCAN", "program": "dft", "known_error": "In our tests on 74 crystals, none a known magnet or with a U, 83 quadrupole couplings lay typically 10% from the measured ones, but small ones can be far off, and in four salts with nearly degenerate d orbitals Fe's Mössbauer splittings were mostly 1.6 to 3 times too large."}, "notes": ["The gradients are for atoms at rest. Vzz is the tensor's principal value of largest size. A coupling is the size of eQVzz/h, for the isotope's tabulated quadrupole moment Q (Stone, IAEA, INDC(NDS)-0833, 2021).", "Spin–orbit coupling is left out, which can move the gradients at and beside Sn. In our tests it moved some heavy elements' by next to nothing, and Bi's in Bi₂Se₃ by over half.", "The gradients are those of the magnetic state, whose order, uneven filling of the orbitals or slight distortion can give a site a gradient or an asymmetry that the structure's symmetry forbids. Where it makes a site's atoms differ, the largest is given. An NQR line leaves out the hyperfine field of that order, which would split it.", "The remaining notes are on the crystal's structure and ground state.", "A real form can lie above another if it is made at high pressure or temperature. DFT can also misrank two forms, as r²SCAN puts rutile above anatase, and hcp Co above bcc.", "r²SCAN can give a metal moments that are too large, or that the real one lacks, and can choose the wrong order."], "caution": "The crystal's structure or ground state is in some doubt; see the notes after the results.", "values": {"sites": {"Ti": {"Vzz_1e21_V_per_m2": -2.39, "asymmetry": 0.0, "Vzz_axis": "along ⟨100⟩", "isotope": "49Ti", "quadrupole_coupling_size_MHz": 14.3, "highest_NQR_line_MHz": 3.06}, "Sn": {"Vzz_1e21_V_per_m2": 0.0}}}, "structure": {"cell": {"a": 4.192}, "sites": [["Ti", "3c", 0, 0.5, 0.5], ["Sn", "1a", 0, 0, 0]], "relaxed_in": "r²SCAN", "starting_structure": "a calculated one from the Materials Project"}, "ground_state": {"method": "r²SCAN", "program": "dft", "energy_above_hull_meV_per_atom": 41, "magnetic_order": "ferromagnetic"}, "notes_on_the_results": {"notes": ["The remaining notes are on the crystal's structure and ground state.", "The crystal lies 41 meV per atom above another structure of this formula, one built by analogy in space group Pm-3n."]}, "run_times": {"this_property": ["r²SCAN single point with electric field gradients (4 atoms, 13,718 k-points, spin-polarised): 20 s on 16 vCPUs (AMD EPYC).", "r²SCAN single point with electric field gradients (4 atoms, 5,488 k-points, spin-polarised): 76 s on 4 vCPUs (Intel Xeon).", "Together these used 10 vCPU-minutes."]}}